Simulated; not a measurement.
{"formula": "IrPd2Pt9", "space_group": "P4/mmm", "property": "Bader charges", "method": {"name": "r²SCAN, with Bader's analysis of the density", "program": "our DFT code", "known_error": "In our tests on over 100 crystals, our DFT code's and VASP's mean charges of an element differed by 0.01 e in the median, and by about 0.3 e at most, in perchlorates, where our DFT code's match a calculation with all the electrons."}, "notes": ["A Bader charge is not an oxidation state: in a salt it's usually smaller, and in an alloy it also counts how the atoms share the space.", "Our own script averages the atoms' charges, and gives any maximum of the density on a bond between two like atoms of a non-metal or metalloid to those atoms.", "Electrons between the atoms, as in an electride, count as an atom's unless the density has a maximum there.", "The values leave out spin–orbit coupling."], "values": {"mean_charges_e": {"Ir": 0.19, "Pd": 0.17, "Pt": -0.06}, "mean_basin_volumes_Å3": {"Ir": 14.8, "Pd": 13.5, "Pt": 15.5}}, "structure": {"cell": {"a": 3.927, "c": 11.758}, "sites": [["Ir", "1a", 0, 0, 0], ["Pd", "2g", 0, 0, 0.3302], ["Pt", "1c", 0.5, 0.5, 0], ["Pt", "2e", 0, 0.5, 0.5], ["Pt", "2h", 0.5, 0.5, 0.3341], ["Pt", "4i", 0, 0.5, 0.1641]], "relaxed_in": "r²SCAN", "starting_structure": "a calculated one from the Alexandria database"}, "ground_state": {"method": "r²SCAN", "program": "our DFT code", "energy_above_hull_meV_per_atom": 28, "magnetic_order": "none"}, "run_times": {"this_property": ["Our DFT code, r²SCAN single point with Bader charges (12 atoms, 486 k-points): 39 s on 4 vCPUs (AMD EPYC)."]}}